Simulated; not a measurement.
{"series": "Capture at the levels of Hf_Ga–Li_Ga in β-Ga₂O₃", "what_changes": "the charge", "about": "These values are gathered from the members' own records, and the series may have further members that aren't given here. A pair of members is compared in the methods that have both. The methods disagree on it if two put it in opposite orders, each by more than any stated margin, and it's otherwise too close to tell if one is within that margin. Signs are counted likewise. A percentage is null where the mean size is within the margin. Agreement between methods doesn't show that they're right.", "quantities": [{"quantity": "the level above the valence band, in eV", "methods_and_checks": ["DFT, in supercells of 120 to 224 sites, with the screened hybrid HSE06, r²SCAN with 1/ε∞ of exact exchange (DD-r²SCAN), the middle-range hybrid HISS and plain r²SCAN. Each has its own band edges and its own curves, along the line between the two charges' minima. A small v is a vacancy. HSE06's levels passed their lab check, missing 55 measured ones, mostly in Si, Ge and GaN, by 0.13 eV on average (10% of the gap), while HISS's and r²SCAN's failed it. HSE06's differences within a host missed by 0.14 eV, nearly their own mean size, its only three in oxides were about 0.4 eV too shallow, and no gate oxide or silicon nitride was checked."], "members": [{"member": "(+2/+1)", "note": "It lies on site 1 of Ga's 2 kinds (4 O at a mean 1.84 Å in the crystal) and site 2 of Ga's 2 kinds (6 O at a mean 2.00 Å in the crystal). Its own record has further notes. It's outside the gap in r²SCAN.", "HSE06": 0.67, "DD-r²SCAN": 1.47, "HISS": 1.29, "r²SCAN": -0.09}, {"member": "(0/-1)", "note": "It lies on site 2 of Ga's 2 kinds (6 O at a mean 2.00 Å in the crystal) and site 2 of Ga's 2 kinds (6 O at a mean 2.00 Å in the crystal). Its own record has further notes.", "HSE06": 1.15, "DD-r²SCAN": 1.96, "HISS": 1.8, "r²SCAN": 0.42}], "agreement": {"margin": 0.03, "all methods": {"on_each_pair's_order": {"disagree": 0}}, "DD-r²SCAN against HSE06": {"on_each_member's_sign": {"disagree": 0}, "on_each_pair's_order": {"disagree": 0}, "mean_difference": 0.805, "mean_absolute_difference_as_percent_of_the_mean_size": 88.5, "mean_absolute_difference_in_changes_between_members_as_percent_of_their_mean_size": 2.1}, "HISS against HSE06": {"on_each_member's_sign": {"disagree": 0}, "on_each_pair's_order": {"disagree": 0}, "mean_difference": 0.635, "mean_absolute_difference_as_percent_of_the_mean_size": 69.8, "mean_absolute_difference_in_changes_between_members_as_percent_of_their_mean_size": 6.3}, "r²SCAN against HSE06": {"on_each_pair's_order": {"disagree": 0}, "mean_difference": -0.745, "mean_absolute_difference_as_percent_of_the_mean_size": 81.9, "mean_absolute_difference_in_changes_between_members_as_percent_of_their_mean_size": 6.3}}}, {"quantity": "the mean of the two charges' relaxation energies, in eV", "methods_and_checks": ["DFT, in supercells of 120 to 224 sites, with the screened hybrid HSE06, r²SCAN with 1/ε∞ of exact exchange (DD-r²SCAN), the middle-range hybrid HISS and plain r²SCAN. Each has its own band edges and its own curves, along the line between the two charges' minima. A small v is a vacancy. These missed their lab check: 20 in HSE06, mostly in GaN, were too large by 0.17 eV on average (53% of their mean), as an offset and not a factor, though changes within a host were good to 28%."], "members": [{"member": "(+2/+1)", "note": "It lies on site 1 of Ga's 2 kinds (4 O at a mean 1.84 Å in the crystal) and site 2 of Ga's 2 kinds (6 O at a mean 2.00 Å in the crystal). Its own record has further notes. HSE06's and r²SCAN's rest on an extended curve.", "HSE06": 1.14, "DD-r²SCAN": 1.36, "HISS": 1.43, "r²SCAN": 0.67}, {"member": "(0/-1)", "note": "It lies on site 2 of Ga's 2 kinds (6 O at a mean 2.00 Å in the crystal) and site 2 of Ga's 2 kinds (6 O at a mean 2.00 Å in the crystal). Its own record has further notes. r²SCAN's rests on an extended curve.", "HSE06": 1.17, "DD-r²SCAN": 1.39, "HISS": 1.47, "r²SCAN": 0.59}], "agreement": {"margin": 0.03, "all methods": {"on_each_member's_sign": {"disagree": 0}, "on_each_pair's_order": {"agree": 0}}, "DD-r²SCAN against HSE06": {"on_each_member's_sign": {"disagree": 0}, "on_each_pair's_order": {"agree": 0, "disagree": 0}, "mean_difference": 0.22, "mean_absolute_difference_as_percent_of_the_mean_size": 19.0, "mean_absolute_difference_in_changes_between_members_as_percent_of_their_mean_size": 0.0}, "HISS against HSE06": {"on_each_member's_sign": {"disagree": 0}, "on_each_pair's_order": {"agree": 0, "disagree": 0}, "mean_difference": 0.295, "mean_absolute_difference_as_percent_of_the_mean_size": 25.5, "mean_absolute_difference_in_changes_between_members_as_percent_of_their_mean_size": 33.3}, "r²SCAN against HSE06": {"on_each_member's_sign": {"disagree": 0}, "on_each_pair's_order": {"agree": 0, "disagree": 0}, "mean_difference": -0.525, "mean_absolute_difference_as_percent_of_the_mean_size": 45.5, "mean_absolute_difference_in_changes_between_members_as_percent_of_their_mean_size": 366.7}}}, {"quantity": "the classical barrier to capturing an electron, in eV, where the level is in the gap and the curves give one under 2.5", "methods_and_checks": ["DFT, in supercells of 120 to 224 sites, with the screened hybrid HSE06, r²SCAN with 1/ε∞ of exact exchange (DD-r²SCAN), the middle-range hybrid HISS and plain r²SCAN. Each has its own band edges and its own curves, along the line between the two charges' minima. A small v is a vacancy. These missed their lab check: half of 16 in HSE06 were 0.12 to 2.3 eV where the measured activation energy is under 0.09, so a high one doesn't show that the real capture is slow."], "members": [{"member": "(+2/+1)", "note": "It lies on site 1 of Ga's 2 kinds (4 O at a mean 1.84 Å in the crystal) and site 2 of Ga's 2 kinds (6 O at a mean 2.00 Å in the crystal). Its own record has further notes. HSE06's is not found, as the level stops moving. DD-r²SCAN's and HISS's rest on an extended curve. In HSE06 the carrier moves to other atoms on the way to the conduction band, and the curves follow it."}, {"member": "(0/-1)", "note": "It lies on site 2 of Ga's 2 kinds (6 O at a mean 2.00 Å in the crystal) and site 2 of Ga's 2 kinds (6 O at a mean 2.00 Å in the crystal). Its own record has further notes."}]}, {"quantity": "the classical barrier to capturing a hole, in eV, where the level is in the gap and the curves give one under 2.5", "methods_and_checks": ["DFT, in supercells of 120 to 224 sites, with the screened hybrid HSE06, r²SCAN with 1/ε∞ of exact exchange (DD-r²SCAN), the middle-range hybrid HISS and plain r²SCAN. Each has its own band edges and its own curves, along the line between the two charges' minima. A small v is a vacancy. These missed their lab check: half of 16 in HSE06 were 0.12 to 2.3 eV where the measured activation energy is under 0.09, so a high one doesn't show that the real capture is slow."], "members": [{"member": "(+2/+1)", "note": "It lies on site 1 of Ga's 2 kinds (4 O at a mean 1.84 Å in the crystal) and site 2 of Ga's 2 kinds (6 O at a mean 2.00 Å in the crystal). Its own record has further notes. HSE06's and DD-r²SCAN's rest on an extended curve.", "HSE06": 0.06, "DD-r²SCAN": 0.01, "HISS": 0.0}, {"member": "(0/-1)", "note": "It lies on site 2 of Ga's 2 kinds (6 O at a mean 2.00 Å in the crystal) and site 2 of Ga's 2 kinds (6 O at a mean 2.00 Å in the crystal). Its own record has further notes. HSE06's, DD-r²SCAN's, HISS's and r²SCAN's rest on an extended curve.", "HSE06": 0.0, "HISS": 0.03, "r²SCAN": 0.0}]}]}